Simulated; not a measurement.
{"formula": "UIr", "space_group": "Cmcm", "property": "electric field gradients and quadrupole couplings", "method": {"name": "r²SCAN", "program": "dft", "known_error": "These runs use the DFT code's usual PAW data, as the ground state did."}, "notes": ["The gradients are for atoms at rest. Vzz is the tensor's principal value of largest size. A coupling is the size of eQVzz/h, for the isotope's tabulated quadrupole moment Q (Stone, IAEA, INDC(NDS)-0833, 2021).", "Spin–orbit coupling is left out, which can move the gradients at and beside U and Ir. In our tests it moved some heavy elements' by next to nothing, and Bi's in Bi₂Se₃ by over half.", "The gradients are those of the magnetic state, whose order, uneven filling of the orbitals or slight distortion can give a site a gradient or an asymmetry that the structure's symmetry forbids. Where it makes a site's atoms differ, the largest is given. An NQR line leaves out the hyperfine field of that order, which would split it.", "The remaining notes are on the crystal's structure and ground state.", "A partly filled 5f shell has several states in r²SCAN, and a calculation can end in one that is up to 0.1 eV per atom above the lowest, with another gap and another ranking of the magnetic orders. In our tests, r²SCAN's volumes for metals with moments on uranium ran from 4% too small to 7% too large.", "DFT can miss strong correlation in the 5f bands of uranium, so the real states at the Fermi level may be quite different.", "r²SCAN can give a metal moments that are too large, or that the real one lacks, and can choose the wrong order."], "caution": "The crystal's structure or ground state is in some doubt; see the notes after the results.", "values": {"sites": {"U": {"Vzz_1e21_V_per_m2": null}, "Ir": {"Vzz_1e21_V_per_m2": -20.1, "asymmetry": 0.76, "Vzz_axis": "along b (towards a neighbouring U)", "isotope": "191Ir", "quadrupole_coupling_size_MHz": 396, "highest_NQR_line_MHz": 216}}}, "structure": {"cell": {"a": 3.835, "b": 10.896, "c": 4.059}, "sites": [["U", "4c", 0, 0.1355, 0.25], ["Ir", "4c", 0, 0.4022, 0.25]], "relaxed_in": "r²SCAN", "starting_structure": "a calculated one from the Materials Project"}, "ground_state": {"method": "r²SCAN", "program": "dft", "energy_above_hull_meV_per_atom": 0, "magnetic_order": "antiferromagnetic", "kind_of_order_is_decided_in_this_method": false}, "notes_on_the_results": {"notes": ["In 10²¹ V/m², Vzz comes out as +9.31 (asymmetry 0.19) at U. That isn't given as a value, since the f shell may be partly filled, and this calculation can't be relied on for which of its orbitals are filled.", "By Löwdin's projections in the DFT code, Ir's d orbitals hold 7.86 electrons, and dxy + dx²−y² − (dxz + dyz)/2 − dz² is 0.00, with z along the axis of Vzz. These counts move charge from anions to cations, so they compare only between sites with like neighbours, and to about 0.03 electron. A positive imbalance makes Vzz more positive, but uneven p orbitals, which aren't counted, often outweigh it.", "The gradient at Ir is less sure than the known error says.", "The remaining notes are on the crystal's structure and ground state.", "The crystal's relaxation began in space group P2_1 with 16 atoms in the primitive cell, and ended within 0.03 Å of the higher symmetry of space group Cmcm.", "The ground state's moments on uranium are the spins alone, without the orbital moments that spin–orbit coupling brings. The real moments on uranium, and their order, may be quite different, and in many such metals they vanish.", "The magnetic order is undecided, since the lowest states are too close to rank with confidence."]}, "run_times": {"this_property": ["r²SCAN single point with electric field gradients (16 atoms, 576 k-points, spin-polarised): 6.0 min on 16 vCPUs (Intel Xeon).", "r²SCAN single point with electric field gradients on a coarser k-mesh as a check (16 atoms, 270 k-points, spin-polarised): 4.1 min on 16 vCPUs (Intel Xeon).", "r²SCAN single point (16 atoms, 288 k-points, spin-polarised): 4.1 min on 16 vCPUs (AMD EPYC).", "Together these used 3.8 vCPU-hours."]}}